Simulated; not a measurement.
{"formula": "Zr4RhAg", "space_group": "P4/mmm", "property": "plasma frequency and Fermi velocity", "method": {"name": "r²SCAN", "program": "The DFT code and BoltzTraP2 26.3.1", "known_error": "In our tests on 28 metals, its plasma frequencies missed the measured ones by 13% in the median and were mostly too high, most of all in the magnets Fe and FeSn, at 1.7 and 2.6 times the measured."}, "notes": ["BoltzTraP2 interpolated the bands from 164 irreducible k-points. The sums over the Fermi surface are at 300 K, without spin–orbit coupling. The plasma frequency is Drude's, unscreened. All electrons are taken to have one mean free path λ, which isn't calculated. Correlations that make electrons heavier are left out."], "structure": {"cell": {"a": 3.289, "c": 11.283}, "sites": [["Zr", "2g", 0, 0, 0.3287], ["Zr", "2h", 0.5, 0.5, 0.1452], ["Rh", "1a", 0, 0, 0], ["Ag", "1d", 0.5, 0.5, 0.5]], "relaxed_in": "r²SCAN", "starting_structure": "a calculated one from the Open Quantum Materials Database"}, "values": {"plasma_frequency_eV": 3.57, "rms_fermi_velocity_1e5_m_per_s": 4.01, "resistivity_times_mean_free_path_1e-16_ohm_m2": 16.8, "lowest_plasma_frequency_eV": 2.59, "highest_plasma_frequency_eV": 3.97, "resistivity_times_mean_free_path_along_best_axis_1e-16_ohm_m2": 13.5, "resistivity_times_mean_free_path_along_worst_axis_1e-16_ohm_m2": 32.6}, "ground_state": {"method": "r²SCAN", "program": "dft", "energy_above_hull_meV_per_atom": 0, "magnetic_order": "none"}, "notes_on_the_results": {"notes": ["The plasma frequency is 3.97 eV in the ab plane and 2.59 along c, with a root mean square of 3.57. On their own k-mesh, these sums have 0.62 states per eV and atom at the Fermi level.", "The resistivity times λ is 13.5 × 10⁻¹⁶ Ω m² in the ab plane and 32.6 along c, with a harmonic mean of 16.8."]}, "run_times": {"this_property": ["r²SCAN single point with band energies, 2 runs (6 atoms, 392 k-points): 10 s (bands at 72 k-points) and 17 s (bands at 164 k-points) on 4 vCPUs (AMD EPYC).", "r²SCAN single point with band energies (6 atoms, 392 k-points, bands at 320 k-points): 10 s on 16 vCPUs (AMD EPYC).", "BoltzTraP2, band interpolation and Boltzmann transport, 2 runs (6 atoms, 6 bands): 5 s (72 irreducible k-points) and 5 s (164 irreducible k-points) on 4 vCPUs (AMD EPYC).", "Together these used 5.1 vCPU-minutes."]}}